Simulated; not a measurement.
{"formula": "MnNb2O6", "space_group": "Pbcn", "property": "relaxed structure and ground state", "method": {"name": "LDA", "program": "dft", "in_general": "The crystal is relaxed with density functional theory in a plane-wave PAW code, using LDA, the local density approximation, with spin. DFT starts from a learned potential's guess (PET-MAD or PET-OMat) where that lies near the starting structure, and from the starting structure too where the guess goes far. A few collinear magnetic orders are tried wherever a moment survives, and the relaxation keeps the starting symmetry unless such an order lowers it. All this is at 0 K, for perfectly ordered crystals, without zero-point energy, spin–orbit coupling, a Hubbard U or long-range dispersion forces.", "caveats": ["Its PAW files were made for PBE, and in tests two programs' LDA formation energies typically differed by 0.01 eV per atom, and by 0.02 in oxides."]}, "values": {"volume_Å3_per_atom": 10.99, "density_g_per_cm3": 5.65, "formation_energy_eV_per_atom": -2.672, "band_gap_eV": 0.89, "least_direct_gap_eV": 0.91, "magnetic_order": "antiferromagnetic", "net_spin_moment_μB_per_formula_unit": 0.0, "largest_atomic_spin_moment_μB": 3.7}, "structure": {"cell": {"a": 14.052, "b": 5.628, "c": 5.002}, "sites": [["Mn", "4c", 0, 0.1613, 0.25], ["Nb", "8d", 0.1604, 0.3228, 0.7494], ["O", "8d", 0.0788, 0.115, 0.9108], ["O", "8d", 0.0939, 0.3914, 0.4221], ["O", "8d", 0.2433, 0.377, 0.0811]], "relaxed_in": "LDA", "starting_structure": "a measured one from the Crystallography Open Database", "before_relaxation": {"space_group": "Pbcn", "cell": {"a": 14.424, "b": 5.761, "c": 5.084}, "sites": [["Mn", "4c", 0, 0.1903, 0.25], ["Nb", "8d", 0.1616, 0.3206, 0.7478], ["O", "8d", 0.0846, 0.1178, 0.9014], ["O", "8d", 0.0973, 0.3976, 0.4363], ["O", "8d", 0.2445, 0.3752, 0.0819]]}}, "measured": ["Measured at an unlisted temperature: a = 14.424 Å, b = 5.761 Å and c = 5.084 Å (Weitzel, Zeitschrift für Kristallographie 144, 238, 1976; COD 8103682). The relaxed volume is 6.4% smaller. In the measured cell, the relaxed fractional coordinates put every atom within 0.17 Å of its measured place."], "notes_on_the_results": {"notes": ["Relaxed MnNb₂O₆: space group Pbcn, 36 atoms in the primitive cell, 10.99 Å³ per atom, 5.65 g/cm³", "Neighbours: Mn has 6 O (4 at 2.04 and 2 at 2.07 Å) [MnO₆ octahedron, angles 83 to 101°]. Nb has 6 O at 1.83 to 2.22 Å [NbO₆ octahedron, uneven bonds, angles 77 to 105°]. O1 has 1 Nb at 1.83 Å and 2 Mn at 2.04 and 2.07 Å. O2 has 2 Nb at 1.92 and 2.05 Å and 1 Mn at 2.04 Å. O3 has 3 Nb (1 at 1.95, 1 at 2.05 and 1 at 2.22 Å). The shortest Mn–Mn distance is 3.09 Å, Nb–Nb 3.20 Å and Mn–Nb 3.49 Å.", "Formation energy: −2.672 eV per atom, from α-Mn (space group I-43m), bcc Nb (space group Im-3m) and O₂ molecules.", "Magnetism: antiferromagnetic, with no net moment. Spins are opposed in all of the Mn–Mn pairs at 3.09 Å. The spins form alternating (101) layers, 2.4 Å apart. The moments within atomic spheres, whose radii are about 0.4 of each atom's shortest bond and so grow with it, are Mn ±3.70 μB.", "This is the lowest state found from 11 collinear starts. On the structure relaxed from parallel spins, rougher runs with fewer k-points give the states these energies in meV per Mn, by the share of Mn–Mn pairs that are opposed: this order (all at 3.13 Å, all at 4.52 Å, none at 5.64 Å and none at 7.53 Å), −37; all at 3.13 Å, all at 4.52 Å, none at 5.64 Å and half at 7.53 Å, −37; all at 3.13 Å, all at 4.52 Å, none at 5.64 Å and all at 7.53 Å, −36; all at 3.13 Å, none at 4.52 Å, all at 5.64 Å and half at 7.53 Å, −34; parallel, 0. With each relaxed and with the full k-points, this state lies 41 meV per Mn below parallel spins. The list leaves out further states, from −30 up.", "Band gap (LDA): 0.89 eV, indirect, from the zone-boundary point k = (0, 0.5, 0.5) to a point near k = (0, 0, 0.42). The least direct gap is 0.91 eV, at a point near k = (0, 0, 0.4). Here k is in the reciprocal axes of the conventional cell."]}, "run_times": {"this_calculation": ["The learned potential PET-OMat, first guess at the structure, which DFT may not use (36 atoms): 9 s on 4 vCPUs (AMD EPYC).", "LDA single point, 6 runs (36 atoms, spin-polarised): from 26 s (24 k-points) to 41 s (32 k-points, light settings) on 4 vCPUs, summing to 3.4 min.", "LDA single point, 11 runs (spin-polarised): from 7 s (36 atoms, 32 k-points, light settings) to 64 s (72 atoms, 18 k-points, light settings) on 16 vCPUs, summing to 5.7 min.", "LDA relaxation, 3 runs (36 atoms, spin-polarised): from 16 s (24 k-points, 7 steps) to 52 s (50 k-points, 7 steps) on 16 vCPUs (AMD EPYC), summing to 86 s.", "LDA single point with band energies, 2 runs (36 atoms, 100 k-points, spin-polarised): 79 s (bands at 27 k-points) and 2.4 min (bands at 86 k-points) on 16 vCPUs.", "Together these used 3.1 vCPU-hours."]}}